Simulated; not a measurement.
{"formula": "Ba3In2Ge4", "space_group": "C2/m", "property": "electric field gradients and quadrupole couplings", "method": {"name": "r²SCAN", "program": "dft", "known_error": "In our tests on 74 crystals, 83 quadrupole couplings of various elements lay typically 10% from the measured ones, and within 25% four times in five, though small ones can be far off."}, "notes": ["The gradients are for atoms at rest. Vzz is the tensor's principal value of largest size. A coupling is the size of eQVzz/h, for the isotope's tabulated quadrupole moment Q (Stone, IAEA, INDC(NDS)-0833, 2021). A site's number counts its element's sites in the structure's order.", "Spin–orbit coupling is left out, which can move the gradients at and beside In. In our tests it moved some heavy elements' by next to nothing, and Bi's in Bi₂Se₃ by over half."], "caution": "Some of these results are doubtful; see the notes after them.", "values": {"sites": {"Ba1": {"Vzz_1e21_V_per_m2": -1.16, "asymmetry": 0.94, "isotope": "137Ba", "quadrupole_coupling_size_MHz": 6.63, "highest_NQR_line_MHz": 3.77}, "Ba2": {"Vzz_1e21_V_per_m2": -1.93, "asymmetry": 0.89, "isotope": "137Ba", "quadrupole_coupling_size_MHz": 11.0, "highest_NQR_line_MHz": 6.18}, "In": {"Vzz_1e21_V_per_m2": -0.87, "asymmetry": 0.18, "Vzz_axis": "at 58° to its shortest bond (to Ge)", "isotope": "115In", "quadrupole_coupling_size_MHz": 16.3, "highest_NQR_line_MHz": 2.7}, "Ge1": {"Vzz_1e21_V_per_m2": 3.83, "asymmetry": 0.57, "isotope": "73Ge", "quadrupole_coupling_size_MHz": 18.1, "highest_NQR_line_MHz": 2.94}, "Ge2": {"Vzz_1e21_V_per_m2": 7.18, "asymmetry": 0.71, "isotope": "73Ge", "quadrupole_coupling_size_MHz": 34.0, "highest_NQR_line_MHz": 5.43}}}, "structure": {"cell": {"a": 12.987, "b": 4.533, "c": 9.317, "beta": 92.32}, "sites": [["Ba", "2a", 0, 0, 0], ["Ba", "4i", 0.3372, 0, 0.3296], ["In", "4i", 0.3688, 0, 0.7027], ["Ge", "4i", 0.0314, 0, 0.373], ["Ge", "4i", 0.2972, 0, 0.9741]], "relaxed_in": "r²SCAN", "starting_structure": "a calculated one from the Alexandria database"}, "ground_state": {"method": "r²SCAN", "program": "dft", "energy_above_hull_meV_per_atom": 52, "magnetic_order": "none"}, "notes_on_the_results": {"notes": ["By Löwdin's projections, In's p orbital along the axis of Vzz holds 0.66 electrons, and the two across it 0.70 each on average. These counts move charge from anions to cations, so they compare only between sites with like neighbours, and to about 0.03 electron. In our tests an imbalance of under 0.2 electron followed the gradient poorly.", "At Ba1, Ba2, Ge1 and Ge2, a coarser mesh of k-points may change the gradient by up to a quarter, or by 0.04 × 10²¹ V/m² where it is small.", "Where the asymmetry is near 1, Vzz's sign and axis say little."]}, "run_times": {"this_property": ["r²SCAN single point with electric field gradients, 2 runs (9 atoms): 21 s (750 k-points) and 45 s (1,620 k-points) on 16 vCPUs (AMD EPYC).", "r²SCAN single point (9 atoms, 384 k-points): 12 s on 16 vCPUs (AMD EPYC).", "Together these used 21 vCPU-minutes."]}}